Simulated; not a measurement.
{"formula": "NiP4", "space_group": "P2_1/c", "property": "plasma frequency and Fermi velocity", "method": {"name": "r²SCAN", "program": "The DFT code and BoltzTraP2 26.3.1", "known_error": "In our tests on 28 metals, its plasma frequencies missed the measured ones by 13% in the median and were mostly too high, most of all in the magnets Fe and FeSn, at 1.7 and 2.6 times the measured."}, "notes": ["BoltzTraP2 interpolated the bands from 1005 irreducible k-points. The sums over the Fermi surface are at 300 K, without spin–orbit coupling. The plasma frequency is Drude's, unscreened. All electrons are taken to have one mean free path λ, which isn't calculated. Correlations that make electrons heavier are left out."], "caution": "The crystal's structure or ground state is in some doubt; see the notes after the results.", "values": {"plasma_frequency_eV": 4.06, "rms_fermi_velocity_1e5_m_per_s": 4.55, "resistivity_times_mean_free_path_1e-16_ohm_m2": 14.5, "lowest_plasma_frequency_eV": 3.12, "highest_plasma_frequency_eV": 4.66, "resistivity_times_mean_free_path_along_best_axis_1e-16_ohm_m2": 11.4, "resistivity_times_mean_free_path_along_worst_axis_1e-16_ohm_m2": 20.4}, "structure": {"cell": {"a": 4.788, "b": 4.749, "c": 6.731, "beta": 99.81}, "sites": [["Ni", "2a", 0, 0, 0], ["P", "4e", 0.214, 0.1901, 0.7505], ["P", "4e", 0.3802, 0.6523, 0.0807]], "relaxed_in": "r²SCAN", "starting_structure": "a calculated one from the Alexandria database"}, "ground_state": {"method": "r²SCAN", "program": "dft", "energy_above_hull_meV_per_atom": 42, "magnetic_order": "none"}, "notes_on_the_results": {"notes": ["The plasma frequency is 4.66 eV along b, 4.25 at 7° from the normal to the bc plane and 3.12 at 7° from c, with a root mean square of 4.06. On their own k-mesh, these sums have 0.46 states per eV and atom at the Fermi level.", "The resistivity times λ is 11.4 × 10⁻¹⁶ Ω m² along b, 14.3 at 7° from the normal to the bc plane and 20.4 at 7° from c, with a harmonic mean of 14.5.", "The remaining notes are on the crystal's structure and ground state.", "Learned potentials relaxed some other structures of this formula and put them higher, and DFT didn't calculate them, so one may still be lower."]}, "run_times": {"this_property": ["r²SCAN single point with band energies, 5 runs (10 atoms, 288 k-points): from 8 s (bands at 148 k-points) to 21 s (bands at 1,005 k-points) on 16 vCPUs (AMD EPYC), summing to 72 s.", "BoltzTraP2, band interpolation and Boltzmann transport, 3 runs (10 atoms): from 3 s (4 bands, 148 irreducible k-points) to 7 s (5 bands, 1,005 irreducible k-points) on 4 vCPUs (Intel Xeon), summing to 14 s.", "Together these used 20 vCPU-minutes."]}}